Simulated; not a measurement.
{"formula": "ThTeS", "space_group": "Pnma", "property": "relaxed structure and formation energy", "method": {"name": "r²SCAN+rVV10", "program": "our DFT code"}, "notes": ["A learned potential took the relaxation's first steps, and DFT finished it. No distortion of lower symmetry was looked for, except any that an order of spins or orbitals brings, so the crystal may be unstable against one.", "The values with spin–orbit coupling rest on a further run, with no atom moved. All the others leave it out. In our tests on ThN and ThTe, the coupling raised the formation energy by 0.01 eV per atom in our DFT code, but by 0.06 and 0.03 in VASP.", "The hull is built from a list of measured and predicted phases of these elements, in the same method. Most of those were relaxed by a learned potential and then loosely by DFT, which in a few left the potential's cell as it was.", "In our tests the cohesive energies of Th to Cm missed by up to 1 eV per atom.", "The formation energy is relative to fcc Th, trigonal Te and orthorhombic S₈.", "Our list of phases has no other structure of this formula, so none was compared.", "Thorium has no stable isotope, so this crystal is radioactive.", "Its two gaps alone don't show whether spin–orbit coupling has inverted the bands.", "With spin–orbit coupling a gap in r²SCAN+rVV10 is usually too narrow, unless the bands are inverted, so it needn't be nearer the real one than the gap without."], "caution": "Some of these results are doubtful; see the notes after them.", "structure": {"cell": {"a": 7.849, "b": 4.475, "c": 8.983}, "sites": [["Th", "4c", 0.2129, 0.25, 0.1222], ["Te", "4c", 0.4715, 0.25, 0.8367], ["S", "4c", 0.3545, 0.25, 0.4317]], "relaxed_in": "r²SCAN+rVV10", "before_relaxation": {"source": "a guess, made by putting other elements into another crystal's structure, and relaxing or resizing it with learned potentials", "space_group": "Pnma", "cell": {"a": 7.871, "b": 4.439, "c": 9.048}, "sites": [["Th", "4c", 0.2118, 0.25, 0.1251], ["Te", "4c", 0.473, 0.25, 0.8393], ["S", "4c", 0.3545, 0.25, 0.4312]]}}, "values": {"formation_energy_eV_per_atom": -1.975, "energy_above_hull_meV_per_atom": 0, "cohesive_energy_eV_per_atom": 5.95, "band_gap_eV": 0.43, "gap_is_direct": true, "least_direct_gap_eV": 0.43, "density_g_per_cm3": 8.25, "volume_Å3_per_atom": 26.29, "magnetic_order": "none", "formation_energy_with_spin_orbit_eV_per_atom": -1.968, "band_gap_with_spin_orbit_eV": 0.26, "least_direct_gap_with_spin_orbit_eV": 0.26, "dimensions_of_bonding": 3, "is_polar": false, "nearest_neighbours_Å": {"Th–S": 2.85, "Th–Te": 3.27}, "neighbours": {"Th": "4 S (1 at 2.85, 2 at 2.87 and 1 at 2.99 Å) and 5 Te (1 at 3.27, 2 at 3.29 and 2 at 3.36 Å)", "Te": "5 Th (1 at 3.27, 2 at 3.29 and 2 at 3.36 Å)", "S": "4 Th (1 at 2.85, 2 at 2.87 and 1 at 2.99 Å)"}, "lowest_mixture_of_other_formulas": [{"formula": "ThS2", "space_group": "Pnma", "share_of_atoms": 0.5, "formation_energy_eV_per_atom": -2.329, "structure_is_from": "the Materials Project"}, {"formula": "ThTe2", "space_group": "Pnma", "share_of_atoms": 0.5, "formation_energy_eV_per_atom": -1.425, "structure_is_by_analogy": true}], "energy_above_that_mixture_meV_per_atom": -98}, "notes_on_the_results": {"notes": ["With a gap as narrow as this crystal's, r²SCAN+rVV10 can put the wrong valley lowest, as it does in Ge.", "Through its 5 Te and 4 S, Th shares faces with 4 Th, edges with 8 Th, and corners with 4 Th.", "The relaxed crystal is itself among the listed phases, one built by analogy with a form of UTeS.", "No moments survive from a start with parallel spins.", "The band gap is direct, at Γ.", "In r²SCAN+rVV10, a gap as narrow as this crystal's is often half the real one, or less."], "on_the_method": {"known_error": "On compounds with a large volume per atom in our tests, it missed measured formation enthalpies by 0.06 eV per atom and volumes by 1.7% on average. Its competing phases and elements may have used any of our builds. Put on one zero, their energies agreed within 0.13 meV per atom in nine of ten, but about one magnetic run in fifty ended in another state."}}, "run_times": {"relaxation_and_ground_state": ["The learned potential PET-MAD, first guess at the structure, which DFT may not use (12 atoms): 14 s on 4 vCPUs (AMD EPYC).", "Our DFT code, r²SCAN+rVV10 single point, 3 runs (12 atoms): from 15 s (54 k-points) to 32 s (144 k-points) on 4 vCPUs (Intel Xeon), summing to 73 s.", "Our DFT code, r²SCAN+rVV10 single point (12 atoms, 192 k-points): 8 s on 16 vCPUs (Intel Xeon).", "Our DFT code, r²SCAN+rVV10 relaxation (12 atoms, 60 k-points, 6 steps): 20 s on 16 vCPUs (Intel Xeon).", "Our DFT code, r²SCAN+rVV10 single point with band energies (12 atoms, 72 k-points, bands at 102 k-points): 17 s on 16 vCPUs (Intel Xeon).", "Our DFT code, r²SCAN+rVV10 single point with band energies (12 atoms, 72 k-points, bands at 4 k-points): 19 s on 4 vCPUs (Intel Xeon).", "Our DFT code, r²SCAN+rVV10+SOC single point with band energies, 2 runs (12 atoms, 54 k-points): 22 s (with a search for the band edges over many further k-points) and 32 s (bands at 13 k-points) on 16 vCPUs (Intel Xeon).", "Together these used 33 vCPU-minutes."]}}